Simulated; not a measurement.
{"formula": "TeSe2O6", "space_group": "P2_1/c", "property": "large polarons", "method": {"name": "r²SCAN, by Fröhlich's model and Feynman's solution of it, from the band masses, the Born charges and the vibrations at Γ", "program": "dft", "known_error": "In our tests on six simple semiconductors and halides, the electrons' coupling lay within 20% of the value that follows from measurements in five (listed by Devreese, arXiv:cond-mat/0004497) and was half of it in CuCl (whose measured phonon we took from memory), and holes, edges of d or f bands and compounds of Pb, Bi or Po weren't tested."}, "notes": ["The values leave out spin–orbit coupling.", "The remaining notes are on the crystal's structure and ground state.", "The gap in r²SCAN is typically 20 to 30% too narrow, by our tests.", "With spin–orbit coupling a gap in r²SCAN is usually too narrow, so it needn't be nearer the real one than the gap without."], "structure": {"cell": {"a": 4.93, "b": 8.901, "c": 7.157, "beta": 109.36}, "sites": [["Te", "2a", 0, 0, 0], ["Se", "4e", 0.3584, 0.1459, 0.6765], ["O", "4e", 0.0958, 0.0486, 0.7306], ["O", "4e", 0.2504, 0.1723, 0.1893], ["O", "4e", 0.37, 0.6478, 0.5986]], "relaxed_in": "r²SCAN", "starting_structure": "a calculated one from the Open Quantum Materials Database"}, "values": {"electron_frohlich_coupling": null, "electron_polaron_binding_meV": null, "electron_polaron_mass_m_e": null, "hole_frohlich_coupling": null, "hole_polaron_binding_meV": null, "hole_polaron_mass_m_e": null, "mean_longitudinal_polar_phonon_meV": null}, "ground_state": {"method": "r²SCAN", "program": "dft", "energy_above_hull_meV_per_atom": 72, "magnetic_order": "none"}, "notes_on_the_results": {"notes": ["A vibration at Γ is imaginary, at 168i cm⁻¹, so the crystal would distort. That vibration's kinetic energy is 81% O. The model can't be solved with that vibration. ε∞, which doesn't depend on the vibrations, is 4.75."]}, "run_times": {"this_property": ["r²SCAN DFPT Γ-point phonons, permittivity and Born charges with their ground state (18 atoms, 48 k-points, further k-points of its own for the field's response): 1.7 min on 16 vCPUs (AMD EPYC).", "r²SCAN single point with band energies, 2 runs (18 atoms, 40 k-points): 9 s (bands at 105 k-points) and 20 s (bands at 197 k-points) on 16 vCPUs (AMD EPYC).", "r²SCAN single point with band energies, 4 runs (18 atoms, 40 k-points): from 13 s (bands at 1 k-point) to 16 s (bands at 5 k-points) on 4 vCPUs (Intel Xeon), summing to 61 s.", "Together these used 39 vCPU-minutes."]}}